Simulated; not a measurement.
{"formula": "Cu2Zn8Al", "space_group": "C2/m", "property": "orbital make-up of the electronic states", "method": {"name": "r²SCAN, with Löwdin's projections of the states", "program": "our DFT code", "known_error": "In our tests on 61 crystals, our DFT code and VASP agreed within 0.05 eV on a centre and 1 point on a share nine times in ten, but another choice of orbitals often changes a share by 10 to 60% of itself, and typically moves a centre by 0.1 eV, or by 0.3 for an early metal's d and 0.7 for a metal's p."}, "notes": ["Our DFT code projects the states on free atoms' orbitals, made orthogonal by Löwdin's method, and our own script averages over energy, so counts and shares are approximate.", "A shell's centre is the mean energy of the middle 80% of its filled states, over all its element's atoms, and its marks are the means around their 10% and 90% points. Its count includes its share of the bonds, so a formally empty shell has one too.", "In our tests against measurement (in arXiv:1505.05245 and arXiv:2007.11150), r²SCAN put the d states of Zn and Cd 1.6 to 3.2 eV too high.", "Energies are from the Fermi level, and states are counted down to −12 eV, or −17 for Zn 3d and Al 3p. A shell may have gaps between its marks, so its centre is a mean and needn't be a level. Weight in a distant band can pull a mark far out, and the centre too.", "Densities of states are of both spins, and are converged to about 5%, except beside narrow peaks and in dips. Those at the Fermi level are averaged over about 0.1 eV, so beside a steep edge they take in its tail."], "caution": "Some of these results are doubtful; see the notes after them.", "structure": {"cell": {"a": 13.408, "b": 3.762, "c": 6.152, "beta": 102.99}, "sites": [["Cu", "4i", 0.2736, 0, 0.3595], ["Zn", "4i", 0.0977, 0, 0.4678], ["Zn", "4i", 0.1829, 0, 0.9141], ["Zn", "4i", 0.3571, 0, 0.7958], ["Zn", "4i", 0.4545, 0, 0.2742], ["Al", "2a", 0, 0, 0]], "relaxed_in": "r²SCAN", "starting_structure": "a calculated one from the Alexandria database"}, "values": {"filled_shells": {"Cu 3d": {"electrons_per_atom": 9.8, "centre_eV": -3.53, "lower_mark_eV": -4.5, "upper_mark_eV": -2.7}, "Zn 3d": {"electrons_per_atom": 10.0, "centre_eV": -8.0, "lower_mark_eV": -8.6, "upper_mark_eV": -7.4}, "Al 3p": {"electrons_per_atom": 3.5, "centre_eV": -4.31, "lower_mark_eV": -8.9, "upper_mark_eV": -0.9}}, "states_at_the_fermi_level_per_eV_per_atom": 0.26, "mean_states_per_eV_per_atom_in_ranges_from_the_fermi_level": {"−1.5 to 0 eV": 0.27, "−0.3 to 0 eV": 0.27, "0 to 0.3 eV": 0.29, "0 to 1.5 eV": 0.27}, "shares_at_the_fermi_level_percent": {"Al 3p": 11, "Cu 3d": 5, "Zn 3d": 2, "the rest": 81}, "states_at_the_fermi_level_per_eV_per_atom_of_its_element": {"Cu 3d": 0.074, "Zn 3d": 0.009, "Al 3p": 0.31}}, "ground_state": {"method": "r²SCAN", "program": "our DFT code", "energy_above_hull_meV_per_atom": 79, "magnetic_order": "none"}, "notes_on_the_results": {"notes": ["Within 1.5 eV of the Fermi level the density of states, per eV and atom and averaged over about 0.1 eV, is highest (0.30) at +0.30 eV. Within 1.5 eV of the Fermi level it is lowest (0.24) at +1.25 eV.", "The rest of the states lies in shells that aren't named, such as most elements' outer s, or in no orbital, as between the atoms. At the Fermi level it is so large that the named shells are a poor description. Most metals' empty p shells aren't projected on, so their neighbours' counts and shares take in part of that weight."]}, "run_times": {"this_property": ["Our DFT code, r²SCAN single point with density of states (11 atoms, 600 k-points, 3,564-point k-mesh for the density of states): 89 s on 16 vCPUs (AMD EPYC)."]}}